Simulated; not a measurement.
{"formula": "Sr2Pd2Al3", "space_group": "C2/m", "property": "relaxed structure and formation energy", "method": {"name": "r²SCAN", "program": "dft", "known_error": "On alloys and other crystals with few anions or none in our tests, it missed measured formation enthalpies by 0.05 eV per atom and volumes by 1.5% on average. Its competing phases and elements may have used any of our builds. Put on one zero, their energies agreed within 0.13 meV per atom in nine of ten, but about one magnetic run in fifty ended in another state."}, "notes": ["A learned potential took the relaxation's first steps, and DFT finished it. No distortion of lower symmetry was looked for, except any that an order of spins or orbitals brings, so the crystal may be unstable against one.", "The hull is built from a list of measured and predicted phases of these elements, in the same method. Most of those were relaxed by a learned potential and then loosely by DFT, which in a few left the potential's cell as it was.", "In our tests the cohesive energies of 22 transition metals missed by 0.4 eV per atom on average, and a compound carries its elements' errors in proportion.", "The states at the Fermi level are averaged over about 0.1 eV.", "A label such as Al1 counts that element's sites, in the structure's order.", "The formation energy is relative to fcc Sr (ferromagnetic in r²SCAN, unlike the real metal; the moments lower that metal by about 8 meV per Sr atom), fcc Pd (ferromagnetic in r²SCAN, unlike the real metal; the moments lower that metal by about 10 meV per Pd atom) and fcc Al.", "Our list of phases has no other structure of this formula, so none was compared."], "structure": {"cell": {"a": 11.438, "b": 4.211, "c": 7.643, "beta": 120.85}, "sites": [["Sr", "4i", 0.3652, 0, 0.2366], ["Pd", "4i", 0.3743, 0, 0.7938], ["Al", "2a", 0, 0, 0], ["Al", "4i", 0.1597, 0, 0.4319]], "relaxed_in": "r²SCAN", "before_relaxation": {"source": "a calculated one from the Alexandria database", "space_group": "C2/m", "cell": {"a": 11.476, "b": 4.208, "c": 7.691, "beta": 120.42}, "sites": [["Sr", "4i", 0.365, 0, 0.2367], ["Pd", "4i", 0.3728, 0, 0.793], ["Al", "2a", 0, 0, 0], ["Al", "4i", 0.1574, 0, 0.432]]}}, "values": {"formation_energy_eV_per_atom": -0.663, "energy_above_hull_meV_per_atom": 8, "cohesive_energy_eV_per_atom": 3.89, "band_gap_eV": 0.0, "states_at_fermi_level_per_eV_per_atom": 0.43, "unenhanced_sommerfeld_coefficient_mJ_per_K2_per_mol_of_atoms": 1.01, "density_g_per_cm3": 4.93, "volume_Å3_per_atom": 22.58, "magnetic_order": "none", "dimensions_of_bonding": 3, "is_polar": false, "nearest_neighbours_Å": {"Pd–Al": 2.58, "Sr–Pd": 3.1}, "neighbours": {"Sr": "4 Pd (1 at 3.10, 2 at 3.37 and 1 at 3.44 Å), 8 Al at 3.37 to 3.60 Å and 3 Sr (1 at 3.60 and 2 at 3.83 Å)", "Pd": "5 Al (2 at 2.58, 1 at 2.59 and 2 at 2.62 Å), 1 Pd at 2.98 Å and 4 Sr (1 at 3.10, 2 at 3.37 and 1 at 3.44 Å)", "Al1": "4 Pd at 2.58 Å, 2 Al at 2.84 Å and 6 Sr at 3.60 Å [icosahedron]", "Al2": "3 Pd (1 at 2.59 and 2 at 2.62 Å), 3 Al (2 at 2.75 and 1 at 2.84 Å) and 5 Sr (1 at 3.37, 2 at 3.42 and 2 at 3.59 Å)"}, "lowest_mixture_of_other_formulas": [{"formula": "SrPdAl2", "space_group": "Cmcm", "share_of_atoms": 0.762, "formation_energy_eV_per_atom": -0.665, "structure_is_by_analogy": true}, {"formula": "Sr2Pd2Al", "space_group": "C2/c", "share_of_atoms": 0.238, "formation_energy_eV_per_atom": -0.692, "structure_is_by_analogy": true}], "energy_above_that_mixture_meV_per_atom": 8}, "notes_on_the_results": {"notes": ["The Sr₂Pd₂Al in the mixture lies 5 meV per atom below a measured form, which is in space group Fdd2 (COD 1561386).", "The relaxed crystal is itself among the listed phases, one from Alexandria.", "No moments survive from a start with parallel spins."]}, "run_times": {"relaxation_and_ground_state": ["The learned potential PET-MAD, first guess at the structure, which DFT may not use (7 atoms): 14 s on 4 vCPUs (AMD EPYC).", "r²SCAN single point, 3 runs (7 atoms): from 9 s (200 k-points, light settings) to 16 s (200 k-points, spin-polarised, light settings) on 4 vCPUs (AMD EPYC), summing to 38 s.", "r²SCAN single point (7 atoms, 648 k-points): 7 s on 16 vCPUs (AMD EPYC).", "r²SCAN relaxation, 2 runs (7 atoms): 9 s (240 k-points, 5 steps) and 13 s (648 k-points, 4 steps) on 16 vCPUs (AMD EPYC).", "r²SCAN single point with band energies (7 atoms, 288 k-points, bands at 386 k-points): 10 s on 16 vCPUs (AMD EPYC).", "Together these used 14 vCPU-minutes."]}}